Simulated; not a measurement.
{"formula": "AgAmBr6", "space_group": "C2/m", "property": "magnetic ground state among collinear orders", "method": {"name": "r²SCAN+rVV10", "program": "dft", "known_error": "On compounds of Ce, Yb and the actinides in our tests, it told rightly whether a magnet has a net moment or is an antiferromagnet in 29 of 41, and gave moments to 30 of 43 that have no magnetic order."}, "notes": ["The moments are spins alone, and a site's is that within a sphere whose radius is about 0.4 of its atom's shortest bond.", "A label such as Br1 counts that element's sites, in the structure's order.", "The values with spin–orbit coupling rest on a further run, with no atom moved and the spins started along c. All the others leave it out.", "Nearly all the compounds of Am from which the hull is built are copies of like elements' compounds, so a missing competing phase is likelier than usual.", "A partly filled 5f shell has several states in r²SCAN, and a calculation can end in one that is up to 0.1 eV per atom above the lowest, with another gap and another ranking of the magnetic orders. In our tests against measurement, r²SCAN bound trivalent americium too weakly, by about 0.8 eV for each Am atom, and tetravalent by 0.4. So it can make americium divalent where it really isn't.", "The moments on americium are the spins alone, without the orbital moment. In trivalent americium, the usual kind, the orbital moment cancels the spin, so americium may really have no moment.", "r²SCAN puts the filled 5f levels of americium too high and the empty ones too low, so the real gap may be much wider than r²SCAN's, as it was by 1.5 to 2 eV in our tests of three dioxides."], "caution": "Some of these results are doubtful; see the notes after them.", "values": {"magnetic_order": "antiferromagnetic", "kind_of_order_is_decided_in_this_method": true, "net_moment_μB_per_formula_unit": 0.0, "site_moments_μB": {"Ag": [0.31, -0.31], "Am": [5.45, -5.45], "Br1": [0.15, -0.15], "Br2": [0.2, -0.2]}, "with_spin_orbit": {"sizes_of_spin_moments_μB": {"Ag": 0.3, "Am": 5.19, "Br": 0.16}}, "without_it_on_the_same_k_points": {"sizes_of_spin_moments_μB": {"Ag": 0.31, "Am": 5.45, "Br": 0.18}}, "list_of_orders": [{"order": "the ground state's order (spins opposed in half of the Am–Am pairs at 6.65 Å, none at 6.74 Å and none at 7.07 Å)", "energy_meV_per_magnetic_atom": -1.3}, {"order": "parallel spins on Am with Ag opposed", "energy_meV_per_magnetic_atom": 0}, {"order": "spins opposed in all of the Am–Am pairs at 6.65 Å, none at 6.74 Å and none at 7.07 Å", "energy_meV_per_magnetic_atom": 2.0}, {"order": "spins opposed in half of the Am–Am pairs at 6.65 Å, all at 6.74 Å and all at 7.07 Å", "energy_meV_per_magnetic_atom": 16.7}]}, "structure": {"cell": {"a": 7.074, "b": 11.243, "c": 6.741, "beta": 111.13}, "sites": [["Ag", "2a", 0, 0, 0], ["Am", "2d", 0, 0.5, 0.5], ["Br", "4i", 0.2609, 0, 0.7363], ["Br", "8j", 0.2252, 0.1678, 0.2419]], "relaxed_in": "r²SCAN+rVV10", "starting_structure": "a guess, made by putting other elements into another crystal's structure, with its cell estimated from like compounds, by learned potentials and a fit to DFT's volumes"}, "ground_state": {"method": "r²SCAN+rVV10", "program": "dft", "energy_above_hull_meV_per_atom": 89}, "notes_on_the_results": {"notes": ["By their coarse meshes of k-points, the list's energies can be several meV off.", "Spins are opposed in half of the Am–Am pairs at 6.64 Å and in none at 6.74 Å. The spins form (010) layers 5.6 Å apart, two up and two down. The pairs that Br bridges at over 140° are Ag–Br–Am at 5.70 Å (180°), all opposed.", "This is the lowest state found from 12 collinear starts. The list's distances and energies, per Am, are from rougher runs with fewer k-points, on the structure relaxed from parallel spins. With the two compared states relaxed and with the full k-points, this state lies 1.5 meV per Am below the state whose large Am spins are parallel. The list leaves out further states, from +39 up.", "The ground state's band edges weren't searched for again with spin–orbit coupling, so its gap with that may be too wide."]}}